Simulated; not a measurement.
{"formula": "NbWIrPt", "space_group": "Pmmm", "property": "optical response and colour of a metal", "method": {"name": "r²SCAN", "program": "dft", "known_error": "In our tests on 21 metals, its reflectance near 633 nm missed the measured one by 4 percentage points in the median, but by 19 to 28 in copper, TiN and AuAl₂, and in an earlier test by 38 in VN."}, "notes": ["The spectrum is that of independent particles, without local fields or spin–orbit coupling. The free electrons' damping isn't calculated, but taken as 0.1 eV. The transitions between bands are smeared by 0.1 eV, and their lifetimes, which would smooth peaks and dips, are left out.", "A reflectance is a flat surface's at normal incidence, and the colour is that of its mirror reflection in daylight. They and ε are means over polarisations. The film is free-standing and has that mean ε, and the sunlight is AM1.5G. The sphere is far smaller than the wavelength, and a value for a range is a mean over photon energy.", "The lowest plasmon is taken as the first energy at which ε₁ rises through zero with an ε₂ under 2, or under 5 if that zero is sharp. The strongest peak of energy loss can lie far higher. Over 8 eV ε₁ often grazes zero, so the plasmon can be many eV wide, and another zero could have counted. Its energy hasn't been tested against measurement."], "structure": {"cell": {"a": 3.926, "b": 3.937, "c": 4.003}, "sites": [["Nb", "1a", 0, 0, 0], ["W", "1f", 0.5, 0.5, 0], ["Ir", "1g", 0, 0.5, 0.5], ["Pt", "1d", 0.5, 0, 0.5]], "relaxed_in": "r²SCAN", "starting_structure": "a calculated one from the Alexandria database"}, "values": {"unscreened_plasma_energy_of_free_electrons_eV": 6.56, "least_unscreened_plasma_energy_over_polarisations_eV": 6.32, "polarisation_of_plasmon_and_onset": "none, as they are those of the mean ε", "lowest_plasmon_eV": 13.95, "interband_onset_eV": null, "reflectance_percent": {"450 nm": 59, "550 nm": 58, "633 nm": 59, "650 nm": 59}, "permittivity_at_633_nm": {"ε1": 5.6, "ε2": 34}, "interband_ε2": {"0.5 eV": 33, "0.75 eV": 27, "1 eV": 23, "1.25 eV": 23, "1.5 eV": 28, "2 eV": 34, "3 eV": 25, "5 eV": 12}, "colour_CIELAB": {"L*": 81, "a*": 0, "b*": 0, "C*": 0}, "sunlight_absorbed_by_an_opaque_piece_percent": 38, "daylight_through_a_10_nm_film_percent": 13, "width_of_hyperbolic_range_eV": 0.0, "absorption_of_a_small_sphere_in_water_um2_per_um3": {"400 to 700 nm": 8.8, "700 to 1350 nm": 4.7}, "mean_interband_ε2_from_800_to_2500_nm": 26}, "ground_state": {"method": "r²SCAN", "program": "dft", "energy_above_hull_meV_per_atom": 67, "magnetic_order": "none"}, "notes_on_the_results": {"notes": ["The free electrons' plasma energy is 6.56 eV (6.6 along a, 6.7 along b and 6.3 along c). The mean ε₁ first rises through zero at 1.22 eV, but with an ε₂ of 25 that is too damped to count as a plasmon. The lowest zero that is sharp, or has little loss, is the plasmon at 13.95 eV.", "Up to 8 eV, the mean ε₂ of the transitions between bands has a local peak of 34 at 1.9 eV. It is already over 1 at 0.3 eV, the lowest energy that is looked at, so no onset is given. A clear window, in which it stays under 1 just above the plasmon, is looked for only where the plasmon lies under 5 eV.", "At 633 nm, by axis, ε is 5.6 + 43i along a, 6.3 + 39i along b and 5.0 + 21i along c. Depending on the polarisation, it reflects 64% along a, 62% along b and 51% along c, a contrast of 13 points.", "The absorption of a small sphere of it in water has no strong, clear peak between 0.5 and 5 eV, but rises to 43 μm² per μm³ by 5 eV. The sphere's plasmon needs ε₁ near −3.5 and a small ε₂.", "From 2.11 eV to 5.13 eV, ε₁ is negative for one polarisation and positive for another, and that is the widest of several such stretches. But to count as hyperbolic it has to be larger in size than ε₂ in both, and no such range is 0.05 eV wide. Within that stretch it comes nearest at 2.80 eV, where ε is −6.3 + 27i along a, −4.1 + 28i along b and 5.7 + 20i along c."]}, "run_times": {"this_property": ["r²SCAN single point with independent-particle optics (4 atoms, 896 k-points, 448-point k-mesh for the optics, 72 bands, k·p interpolation between the k-points): 63 s on 4 vCPUs (AMD EPYC)."]}}